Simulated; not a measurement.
{"formula": "CrPd5Se", "space_group": "P4/mmm", "property": "relaxed structure and formation energy", "method": {"name": "r²SCAN", "program": "dft", "known_error": "On magnetic metals in our tests, it missed measured formation enthalpies by 0.08 eV per atom and volumes by 2% on average. Its competing phases and elements may have used any of our builds. Put on one zero, their energies agreed within 0.13 meV per atom in nine of ten, but about one magnetic run in fifty ended in another state."}, "notes": ["A learned potential took the relaxation's first steps, and DFT finished it. No distortion of lower symmetry was looked for, except any that an order of spins or orbitals brings, so the crystal may be unstable against one.", "The hull is built from a list of measured and predicted phases of these elements, in the same method. Most of those were relaxed by a learned potential and then loosely by DFT, which in a few left the potential's cell as it was.", "In our tests the cohesive energies of 22 transition metals missed by 0.4 eV per atom on average, and a compound carries its elements' errors in proportion.", "The states at the Fermi level are averaged over about 0.1 eV.", "A label such as Pd1 counts that element's sites, in the structure's order.", "Our list of phases has no other structure of this formula, so none was compared.", "r²SCAN can give a metal moments that are too large, or that the real one lacks, and can choose the wrong order."], "values": {"formation_energy_eV_per_atom": -0.187, "energy_above_hull_meV_per_atom": 45, "cohesive_energy_eV_per_atom": 3.98, "band_gap_eV": 0.0, "states_at_fermi_level_per_eV_per_atom": 0.81, "unenhanced_sommerfeld_coefficient_mJ_per_K2_per_mol_of_atoms": 1.91, "density_g_per_cm3": 9.88, "volume_Å3_per_atom": 15.91, "magnetic_order": "antiferromagnetic", "kind_of_order_is_decided_in_this_method": true, "net_moment_μB_per_formula_unit": 0.0, "dimensions_of_bonding": 3, "is_polar": false, "nearest_neighbours_Å": {"Pd–Se": 2.55, "Cr–Pd": 2.77, "Pd–Pd": 2.77}, "neighbours": {"Cr": "12 Pd (8 at 2.77 and 4 at 2.80 Å) [cuboctahedron]", "Pd1": "8 Pd at 2.77 Å and 4 Cr at 2.80 Å [cuboctahedron]", "Pd2": "2 Se at 2.55 Å, 2 Cr at 2.77 Å and 7 Pd (2 at 2.77, 4 at 2.80 and 1 at 3.22 Å)", "Se": "8 Pd at 2.55 Å [SePd₈ cube]"}, "shortest_distances_of_other_pairs_Å": {"Cr–Cr": 3.96}, "lowest_mixture_of_other_formulas": [{"formula": "CrPd8", "space_group": "I4/mmm", "share_of_atoms": 0.429, "formation_energy_eV_per_atom": -0.078, "structure_is_from": "OQMD"}, {"formula": "Pd", "share_of_atoms": 0.333}, {"formula": "Cr2Se3", "space_group": "R-3", "share_of_atoms": 0.238, "formation_energy_eV_per_atom": -0.834, "structure_is_from": "the Materials Project"}], "energy_above_that_mixture_meV_per_atom": 45}, "structure": {"cell": {"a": 3.96, "c": 7.102}, "sites": [["Cr", "1a", 0, 0, 0], ["Pd", "1c", 0.5, 0.5, 0], ["Pd", "4i", 0, 0.5, 0.2733], ["Se", "1d", 0.5, 0.5, 0.5]], "relaxed_in": "r²SCAN", "before_relaxation": {"source": "a calculated one from the Alexandria database", "space_group": "P4/mmm", "cell": {"a": 4.003, "c": 7.094}, "sites": [["Cr", "1a", 0, 0, 0], ["Pd", "1c", 0.5, 0.5, 0], ["Pd", "4i", 0, 0.5, 0.2732], ["Se", "1d", 0.5, 0.5, 0.5]]}}, "notes_on_the_results": {"notes": ["The formation energy is relative to antiferromagnetic bcc Cr, fcc Pd (ferromagnetic in r²SCAN, unlike the real metal; the moments lower that metal by about 10 meV per Pd atom) and trigonal Se."]}, "run_times": {"relaxation_and_ground_state": ["The learned potential PET-OMat, first guess at the structure, which DFT may not use (7 atoms): 10 s on 4 vCPUs (AMD EPYC).", "r²SCAN single point, 9 runs (spin-polarised): from 10 s (7 atoms, 96 k-points) to 30 s (7 atoms, 810 k-points) on 4 vCPUs (AMD EPYC), summing to 2.8 min.", "r²SCAN single point, 3 runs (14 atoms, spin-polarised): from 14 s (192 k-points, light settings) to 16 s (250 k-points, light settings) on 16 vCPUs (AMD EPYC), summing to 44 s.", "r²SCAN relaxation, 2 runs (spin-polarised, 4 steps): 9 s (7 atoms, 384 k-points) and 17 s (14 atoms, 200 k-points) on 16 vCPUs (AMD EPYC).", "r²SCAN single point with band energies (14 atoms, 392 k-points, bands at 111 k-points, spin-polarised): 33 s on 16 vCPUs (AMD EPYC).", "Together these used 39 vCPU-minutes."]}}